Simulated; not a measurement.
{"formula": "YMn2Ga4", "space_group": "I4/mmm", "property": "Bader charges", "method": {"name": "r²SCAN, with Bader's analysis of the density", "program": "our DFT code", "known_error": "In our tests on over 100 crystals, our DFT code's and VASP's mean charges of an element differed by 0.01 e in the median, and by about 0.3 e at most, in perchlorates, where our DFT code's match a calculation with all the electrons."}, "notes": ["A Bader charge is not an oxidation state: in a salt it's usually smaller, and in an alloy it also counts how the atoms share the space.", "Our own script averages the atoms' charges, and gives any maximum of the density on a bond between two like atoms of a non-metal or metalloid to those atoms.", "Electrons between the atoms, as in an electride, count as an atom's unless the density has a maximum there.", "The remaining notes are on the crystal's structure and ground state.", "r²SCAN can give a metal moments that are too large, or that the real one lacks, and can choose the wrong order."], "values": {"mean_charges_e": {"Y": 1.56, "Mn": 0.33, "Ga": -0.55}, "mean_basin_volumes_Å3": {"Y": 15.3, "Mn": 13.7, "Ga": 18.4}}, "structure": {"cell": {"a": 6.634, "c": 5.285}, "sites": [["Y", "2a", 0, 0, 0], ["Mn", "4d", 0, 0.5, 0.25], ["Ga", "8h", 0.3045, 0.3045, 0]], "relaxed_in": "r²SCAN", "starting_structure": "a calculated one from the Alexandria database"}, "ground_state": {"method": "r²SCAN", "program": "our DFT code", "energy_above_hull_meV_per_atom": 72, "magnetic_order": "antiferromagnetic"}, "run_times": {"this_property": ["Our DFT code, r²SCAN single point with Bader charges (14 atoms, 384 k-points, spin-polarised): 22 s on 16 vCPUs (AMD EPYC)."]}}